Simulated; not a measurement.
{"formula": "Sr2Ca2In2N", "space_group": "I4_1/amd", "property": "Bader charges", "method": {"name": "r²SCAN, with Bader's analysis of the density", "program": "our DFT code", "known_error": "In our tests on over 100 crystals, our DFT code's and VASP's mean charges of an element differed by 0.01 e in the median, and by about 0.3 e at most, in perchlorates, where our DFT code's match a calculation with all the electrons."}, "notes": ["A Bader charge is not an oxidation state: in a salt it's usually smaller, and in an alloy it also counts how the atoms share the space.", "Our own script averages the atoms' charges, and gives any maximum of the density on a bond between two like atoms of a non-metal or metalloid to those atoms.", "Electrons between the atoms, as in an electride, count as an atom's unless the density has a maximum there."], "structure": {"origin_choice": 2, "cell": {"a": 4.977, "c": 31.028}, "sites": [["Sr", "8e", 0, 0.25, 0.7938], ["Ca", "8e", 0, 0.25, 0.1227], ["In", "8e", 0, 0.25, 0.2851], ["N", "4a", 0, 0.75, 0.125]], "relaxed_in": "r²SCAN", "starting_structure": "a calculated one from the Open Quantum Materials Database"}, "values": {"mean_charges_e": {"Sr": 1.27, "Ca": 1.35, "In": -1.57, "N": -2.08}, "mean_basin_volumes_Å3": {"Sr": 20.7, "Ca": 16.3, "In": 48.2, "N": 21.7}}, "ground_state": {"method": "r²SCAN", "program": "our DFT code", "energy_above_hull_meV_per_atom": 25, "magnetic_order": "none"}, "run_times": {"this_property": ["Our DFT code, r²SCAN single point with Bader charges (14 atoms, 256 k-points): 71 s on 4 vCPUs (Intel Xeon)."]}}